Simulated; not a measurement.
{"formula": "Y4AsSe3", "space_group": "Cmmm", "property": "plasma frequency and Fermi velocity", "method": {"name": "r²SCAN", "program": "The DFT code and BoltzTraP2 26.3.1", "known_error": "In our tests on 28 metals, its plasma frequencies missed the measured ones by 13% in the median and were mostly too high, most of all in the magnets Fe and FeSn, at 1.7 and 2.6 times the measured."}, "notes": ["BoltzTraP2 interpolated the bands from 3372 irreducible k-points. The sums over the Fermi surface are at 300 K, without spin–orbit coupling. The plasma frequency is Drude's, unscreened. All electrons are taken to have one mean free path λ, which isn't calculated. Correlations that make electrons heavier are left out."], "caution": "The crystal's structure or ground state is in some doubt; see the notes after the results.", "structure": {"cell": {"a": 8.196, "b": 11.566, "c": 4.08}, "sites": [["Y", "4g", 0.262, 0, 0], ["Y", "4j", 0, 0.2569, 0.5], ["As", "2c", 0.5, 0, 0.5], ["Se", "2d", 0, 0, 0.5], ["Se", "4e", 0.25, 0.25, 0]], "relaxed_in": "r²SCAN", "starting_structure": "a calculated one from the Alexandria database"}, "values": {"plasma_frequency_eV": 4.53, "rms_fermi_velocity_1e5_m_per_s": 6.85, "resistivity_times_mean_free_path_1e-16_ohm_m2": 17.5, "lowest_plasma_frequency_eV": 4.26, "highest_plasma_frequency_eV": 4.77, "resistivity_times_mean_free_path_along_best_axis_1e-16_ohm_m2": 16.2, "resistivity_times_mean_free_path_along_worst_axis_1e-16_ohm_m2": 19.3}, "ground_state": {"method": "r²SCAN", "program": "dft", "energy_above_hull_meV_per_atom": 0, "magnetic_order": "none"}, "notes_on_the_results": {"notes": ["The plasma frequency is 4.77 eV along c, 4.55 along b and 4.26 along a, with a root mean square of 4.53. On their own k-mesh, these sums have 0.40 states per eV and atom at the Fermi level.", "The resistivity times λ is 16.2 × 10⁻¹⁶ Ω m² along c, 17.3 along b and 19.3 along a, with a harmonic mean of 17.5.", "The remaining notes are on the crystal's structure and ground state.", "Learned potentials relaxed some other structures of this formula and put them higher, and DFT didn't calculate them, so one may still be lower."]}, "run_times": {"this_property": ["r²SCAN single point with band energies (8 atoms, 240 k-points, bands at 74 k-points): 17 s on 4 vCPUs (AMD EPYC).", "r²SCAN single point with band energies, 9 runs (8 atoms, 240 k-points): from 9 s (bands at 320 k-points) to 33 s (bands at 1,686 k-points) on 16 vCPUs (AMD EPYC), summing to 2.8 min.", "BoltzTraP2, band interpolation and Boltzmann transport, 4 runs (8 atoms, 4 bands): from 5 s (74 irreducible k-points) to 12 s (1,233 irreducible k-points) on 4 vCPUs (AMD EPYC), summing to 31 s.", "BoltzTraP2, band interpolation and Boltzmann transport (8 atoms, 4 bands, 3,372 irreducible k-points): 48 s on 32 vCPUs (AMD EPYC).", "Together these used 74 vCPU-minutes."]}}